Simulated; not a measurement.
{"material": "amorphous Si₆₂La₃₈ oxide", "nominal_atomic_percent": {"La": 13.52, "O": 64.41, "Si": 22.06}, "how_its_cells_were_made": "The learned potential PET-MAD-S 1.6 cooled 6 melts of about 103 atoms (starting temperature 3900 to 4200 K) at 86 to 92 K/ps, with its pressure corrected to DFT's, to 45% of their starting temperature, and then to 300 K in a few ps. VASP, in r²SCAN+rVV10 without spin, then relaxed each glass's atoms and volume at 0 K. Springs kept the hot anions from pairing. So fast a quench leaves more disorder than a real glass has, and the composition may really crystallise or unmix.", "cells": 6, "density": {"method": "The volume that VASP's r²SCAN+rVV10 gave after the learned potential's quench.", "known_error": "It was 4% from the measured density (root mean square) in 45 oxide glasses and dense films.", "g_per_cm3": 4.14}, "thermal_conductivity": {"method": "Calculated by the harmonic theory of Allen and Feldman, in r²SCAN+rVV10 without spin, by our plane-wave PAW DFT code. That relaxed each cell's atoms again at its volume, to 0.003 eV/Å, and found its force constants by perturbation theory, at 500 eV and Γ. They were interpolated to 4×4×4 wavevectors, with the long-ranged forces of the Born charges. A mode's diffusivity sums its couplings to the others by the heat flux, and we gave that sum's delta function a Gaussian's standard deviation of 1.2 meV, which is four spacings of the lower half of the modes. The modes have Bose–Einstein statistics, and the structure is frozen at every temperature. Anharmonicity, the long free paths of sound waves, any electrons' heat and a film's interfaces are left out.", "known_error": "It usually reads low, and it failed its check on films. For about 55 bulk oxide glasses at room temperature, it gave a median 0.8 of the measured value, and 0.65 to 1.1 for eight in ten. About a quarter of those were measured as diffusivities, which we multiplied by our own heat capacities. For 19 oxide and nitride films the median was 0.8 too, but that range was 0.5 to 1.6, and it predicted the changes between one laboratory's films no better than assuming none. In–Zn and In–Ga–Zn oxides read 0.45 to 0.75, and no oxide of Hf or Zr could be checked. Other temperatures are nearly unchecked, and the cold values can be much lower still, as Si₃N₄'s was at 100 K.", "numerical_tests": "In tests on three to fourteen oxide cells each, other k-points, a higher cutoff or HSE06 moved the value at 300 K by under 2%. Twice the atoms moved Al₂O₃'s by 2%, and SiO₂'s by −1 ± 8%. VASP's force constants, with our own sum, agreed within 3% in two cells.", "cautions": ["Some of these results are doubtful; see the notes after them."], "at_300_k_w_per_m_k": 0.626, "its_standard_error_over_the_cells": 0.02, "by_cell_at_300_k_w_per_m_k": {"1": 0.698, "2": 0.637, "3": 0.608, "4": 0.623, "5": 0.582, "6": 0.61}, "thermal_diffusivity_at_300_k_mm2_per_s": 0.318, "by_temperature_w_per_m_k": {"100 K": 0.346, "150 K": 0.456, "200 K": 0.532, "250 K": 0.586, "300 K": 0.626, "400 K": 0.682, "500 K": 0.716, "600 K": 0.739}, "notes_on_the_results": {"cautions": ["In cell 4, some interpolated modes away from Γ are imaginary, and are left out."]}}, "minimum_thermal_conductivity": {"method": "Cahill and Pohl's formula, for comparison, with the speeds of sound from Voigt's averages of VASP's r²SCAN+rVV10 elastic constants. For those a learned potential proposed how the ions follow a strain.", "known_error": "For about 75 oxides and nitrides, the value at 300 K was a median 1.0 times the measured one, and 0.7 to 1.6 for eight in ten. Such cells' Young's moduli average about a fifth under the measured ones, so the speeds are probably a tenth low.", "longitudinal_and_transverse_speeds_km_per_s": [4.97, 2.65], "at_300_k_w_per_m_k": 0.88, "at_high_temperature_w_per_m_k": 0.98}, "thermodynamics": {"method": "Our harmonic sums over the same r²SCAN+rVV10 modes of our DFT code, at constant volume.", "known_error": "They weren't checked against measurements. They leave out anharmonicity, expansion, the glass transition and the configurational entropy.", "heat_capacity_j_per_g_k": {"100 K": 0.205, "150 K": 0.298, "200 K": 0.371, "250 K": 0.429, "300 K": 0.476, "400 K": 0.544, "500 K": 0.588, "600 K": 0.617}, "vibrational_entropy_at_300_k_j_per_k_and_mole_of_atoms": 18.3, "zero_point_energy_mev_per_atom": 85.5}, "vibrations": {"method": "Our sums over the same harmonic r²SCAN+rVV10 modes and Allen–Feldman diffusivities of our DFT code, with the cells pooled. A participation ratio is 1 where all atoms share a mode's energy equally.", "known_error": "They weren't checked against measurements. In four cells of various glasses, VASP's wavenumbers agreed within about 5 cm⁻¹ (root mean square). So small a cell describes the lowest band poorly, and overstates a localised mode's participation ratio.", "columns": ["per cent of the modes", "their mean diffusivity in mm²/s", "per cent of the conductivity at 300 K", "their mean participation ratio at Γ", "per cent of the infrared intensity at Γ, by the Born charges of every cell"], "by_wavenumber_per_cm": {"0 to 100": [9.8, 0.571, 25.9, 0.2, 1.0], "100 to 200": [17.0, 0.37, 28.1, 0.36, 6.3], "200 to 300": [13.7, 0.272, 15.5, 0.38, 7.4], "300 to 400": [11.7, 0.26, 11.2, 0.36, 6.2], "400 to 500": [12.2, 0.287, 11.3, 0.41, 11.8], "500 to 600": [6.7, 0.196, 3.7, 0.34, 4.4], "600 to 700": [3.6, 0.087, 0.7, 0.2, 2.5], "700 to 800": [4.0, 0.091, 0.7, 0.17, 3.8], "800 to 900": [3.4, 0.052, 0.2, 0.08, 8.8], "900 to 1000": [9.1, 0.149, 1.4, 0.17, 25.9], "1000 to 1100": [6.7, 0.223, 1.2, 0.17, 16.7], "1100 to 1200": [2.0, 0.184, 0.2, 0.07, 5.1]}}, "dielectric_response": {"method": "Perturbation theory in r²SCAN+rVV10 by our DFT code, on a shifted 2×2×2 mesh, with the ions' part from the harmonic modes at Γ. One soft mode can dominate that part in a cell, so these are medians over every cell.", "known_error": "These weren't themselves checked against measurements. In 356 oxide cells both constants were a median 2% above those of a method in VASP, whose static constant erred by about 25% against measured oxides. That one was 1.6 to 1.8 times too high for five of nine films with much La or Zr, and only 0.4 to 0.6 of the four highest measured constants, those of Nb₂O₅, SrTa₂O₆, LaLuO₃ and a bismuth borate.", "electronic_dielectric_constant": 3.04, "static_dielectric_constant": 11.3, "mean_born_charges_e": {"La": 3.99, "O": -1.95, "Si": 3.23}}, "run_times": ["r²SCAN+rVV10 relaxation, perturbation theory with a field and Allen–Feldman sums in our DFT code, 6 runs (101 to 104 atoms): 489 to 617 s each on 16 vCPUs (AMD EPYC)."]}